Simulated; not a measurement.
{"formula": "MgSiO3", "space_group": "C2/c", "property": "surface energy and band edges", "of": {"face": "(0 0 1)", "termination": "O, with 2 O at 0.28 Å beneath it as cut"}, "method": {"name": "r²SCAN on a slab, with HSE06 for the band edges that are marked so", "program": "dft", "known_error": "In our tests on ten faces, ionisation energies were on average 0.4 eV off in HSE06 and 0.8 in r²SCAN, and up to 1.1 and 1.7 too low (MgO), and seven faces' affinities 0.3 and 0.4 eV off on average, and up to 0.9 and 1.2; the surface energy is untested."}, "notes": ["The cut parts groups that share a corner in the crystal, and leaves the bridging O on only one of them. Such a face may bond again in a way that wasn't found, and lie much lower.", "The band edges are the crystal's own, and leave out the face's states in the gap.", "The cut breaks 9.7 Mg–O (2.00 to 2.04 Å) and 4.8 Si–O (1.68 Å) bonds per nm², for the two new faces together.", "The slab is bare and stoichiometric. A learned potential (PET-OMat) chose its cut and starting positions, from which r²SCAN relaxed it, with its middle held. A reconstruction may have been missed.", "The remaining notes are on the crystal's structure and ground state.", "A real form can lie above another if it is made at high pressure or temperature. DFT can also misrank two forms, as r²SCAN puts rutile above anatase, and hcp Co above bcc.", "The gap in r²SCAN is typically 20 to 30% too narrow, by our tests."], "caution": "Some of these results are doubtful; see the notes after them.", "values": {"surface_energy_J_per_m2": 1.61, "ionisation_energy_eV": 7.45, "electron_affinity_eV": 1.88, "ionisation_energy_hse06_eV": 8.28, "electron_affinity_hse06_eV": 1.64, "gap_at_face_eV": 4.47, "filled_surface_states_above_valence_top_eV": 0.79, "empty_surface_states_below_conduction_bottom_eV": 0.31, "tensile_surface_stress_averaged_over_directions_N_per_m": 2.2, "outer_atoms_move_out_from_slab_middle_A": {"O": -0.19}}, "structure": {"cell": {"a": 9.39, "b": 8.818, "c": 4.993, "beta": 102.45}, "sites": [["Mg", "4e", 0, 0.0958, 0.25], ["Mg", "4e", 0, 0.7286, 0.25], ["Si", "8f", 0.2017, 0.4095, 0.2853], ["O", "8f", 0.1211, 0.2656, 0.1322], ["O", "8f", 0.1218, 0.0916, 0.6408], ["O", "8f", 0.1469, 0.4419, 0.5785]], "relaxed_in": "r²SCAN", "starting_structure": "a calculated one from the Materials Project", "slab": {"atoms": 100, "thickness_A": 24.4, "surface_cell": {"a": 6.44, "b": 6.44, "gamma": 93.6}}}, "ground_state": {"method": "r²SCAN", "program": "dft", "energy_above_hull_meV_per_atom": 9, "magnetic_order": "none"}, "notes_on_the_results": {"notes": ["Relaxing moves Si atoms by up to 1.1 Å, so the values are of a face that has rearranged, and may no longer end as it was cut.", "The remaining notes are on the crystal's structure and ground state.", "The crystal lies 9 meV per atom above another structure of this formula, a measured one (COD 1548551) in space group P2_1/c."]}, "run_times": {"this_property": ["The learned potential PET-OMat, first guess at the structure, which DFT may not use (20 atoms): 11 s on 4 vCPUs (Intel Xeon).", "The learned potential PET-OMat, screening and relaxations of candidate slabs, 4 runs: from 2.3 min (at most 128 atoms, 1 face) to 13 min (at most 128 atoms, 14 faces) on 16 vCPUs (AMD EPYC), summing to 27 min.", "r²SCAN relaxation in a fixed cell, 6 runs (cell with vacuum): from 12 s (40 atoms, 12 k-points, 6 steps) to 29 s (100 atoms, 9 k-points, 5 steps) on 16 vCPUs (AMD EPYC), summing to 2.2 min.", "r²SCAN single point, 8 runs (cell with vacuum): from 12 s (40 atoms, 20 k-points) to 41 s (100 atoms, 16 k-points) on 16 vCPUs (AMD EPYC), summing to 2.8 min.", "r²SCAN single point, 4 runs: from 7 s (20 atoms, 80 k-points) to 12 s (40 atoms, 6 k-points, cell with vacuum) on 4 vCPUs (AMD EPYC), summing to 35 s.", "r²SCAN single point with band energies, 3 runs (cell with vacuum): from 36 s (60 atoms, 20 k-points, bands at 29 k-points) to 76 s (100 atoms, 16 k-points, bands at 20 k-points) on 16 vCPUs (AMD EPYC), summing to 2.9 min.", "r²SCAN single point with band energies, 2 runs (20 atoms, bands at 1 k-point): 7 s (45 k-points) and 8 s (36 k-points) on 4 vCPUs (AMD EPYC).", "HSE06 single point with band energies (20 atoms, 36 k-points, bands at 1 k-point): 15 s on 16 vCPUs (AMD EPYC).", "HSE06 single point, 3 runs (cell with vacuum): from 3.0 min (40 atoms, 6 k-points) to 7.1 min (60 atoms, 6 k-points) on 16 vCPUs (AMD EPYC), summing to 17 min.", "Together these used 14 vCPU-hours.", "These runs were for 3 cuts of its faces together."]}}